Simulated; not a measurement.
{"formula": "YNi9Si3", "space_group": "C2/m", "property": "relaxed structure and formation energy", "method": {"name": "r²SCAN", "program": "dft", "known_error": "On alloys and other crystals with few anions or none in our tests, it missed measured formation enthalpies by 0.05 eV per atom and volumes by 1.5% on average. Its competing phases and elements may have used any of our builds. Put on one zero, their energies agreed within 0.13 meV per atom in nine of ten, but about one magnetic run in fifty ended in another state."}, "notes": ["A learned potential took the relaxation's first steps, and DFT finished it. No distortion of lower symmetry was looked for, except any that an order of spins or orbitals brings, so the crystal may be unstable against one.", "The hull is built from a list of measured and predicted phases of these elements, in the same method. Most of those were relaxed by a learned potential and then loosely by DFT, which in a few left the potential's cell as it was.", "In our tests the cohesive energies of 22 transition metals missed by 0.4 eV per atom on average, and a compound carries its elements' errors in proportion.", "The states at the Fermi level are averaged over about 0.1 eV.", "A label such as Ni1 counts that element's sites, in the structure's order.", "The formation energy is relative to hcp Y (ferromagnetic in r²SCAN, unlike the real metal; the moments lower that metal by about 40 meV per Y atom), ferromagnetic fcc Ni and diamond Si.", "Our list of phases has no other structure of this formula, so none was compared."], "values": {"formation_energy_eV_per_atom": -0.469, "energy_above_hull_meV_per_atom": 62, "cohesive_energy_eV_per_atom": 5.08, "band_gap_eV": 0.0, "states_at_fermi_level_per_eV_per_atom": 0.64, "unenhanced_sommerfeld_coefficient_mJ_per_K2_per_mol_of_atoms": 1.51, "density_g_per_cm3": 7.61, "volume_Å3_per_atom": 11.77, "magnetic_order": "none", "dimensions_of_bonding": 3, "is_polar": false, "nearest_neighbours_Å": {"Ni–Si": 2.3, "Y–Ni": 2.81}, "neighbours": {"Y": "14 Ni at 2.81 to 3.02 Å and 6 Si (2 at 3.09 and 4 at 3.10 Å)", "Ni1": "2 Si at 2.37 Å, 8 Ni (4 at 2.40 and 4 at 2.47 Å) and 2 Y at 3.02 Å", "Ni2": "3 Si (1 at 2.30 and 2 at 2.33 Å), 7 Ni at 2.40 to 2.62 Å and 2 Y at 2.98 and 2.99 Å", "Ni3": "3 Si (2 at 2.42 and 1 at 2.56 Å), 9 Ni at 2.43 to 2.89 Å and 1 Y at 2.81 Å", "Si1": "10 Ni (4 at 2.30, 2 at 2.37 and 4 at 2.56 Å) and 2 Y at 3.09 Å [icosahedron]", "Si2": "8 Ni (4 at 2.33 and 4 at 2.42 Å), 2 Si at 2.37 Å and 2 Y at 3.10 Å [icosahedron]"}, "lowest_mixture_of_other_formulas": [{"formula": "YNi9Si2", "space_group": "I4_1/amd", "share_of_atoms": 0.527, "formation_energy_eV_per_atom": -0.46, "structure_is_by_analogy": true}, {"formula": "YNi5Si3", "space_group": "Pnma", "share_of_atoms": 0.297, "formation_energy_eV_per_atom": -0.712, "structure_is_from": "the Materials Project"}, {"formula": "Ni3Si", "space_group": "Pm-3m", "share_of_atoms": 0.176, "formation_energy_eV_per_atom": -0.437, "structure_is_from": "the Materials Project"}], "energy_above_that_mixture_meV_per_atom": 62}, "structure": {"cell": {"a": 4.738, "b": 11.478, "c": 6.037, "beta": 111.21}, "sites": [["Y", "2a", 0, 0, 0], ["Ni", "2c", 0, 0, 0.5], ["Ni", "8j", 0.1029, 0.386, 0.2244], ["Ni", "8j", 0.1582, 0.1775, 0.344], ["Si", "2d", 0, 0.5, 0.5], ["Si", "4e", 0.25, 0.25, 0]], "relaxed_in": "r²SCAN", "before_relaxation": {"source": "a calculated one from the Alexandria database", "space_group": "C2/m", "cell": {"a": 4.784, "b": 11.591, "c": 6.105, "beta": 111.17}, "sites": [["Y", "2a", 0, 0, 0], ["Ni", "2c", 0, 0, 0.5], ["Ni", "8j", 0.1017, 0.3865, 0.2236], ["Ni", "8j", 0.1578, 0.1775, 0.3433], ["Si", "2d", 0, 0.5, 0.5], ["Si", "4e", 0.25, 0.25, 0]]}}, "notes_on_the_results": {"notes": ["The relaxed crystal is itself among the listed phases, one from Alexandria.", "No lower state came from starting with parallel or opposed spins."]}, "run_times": {"relaxation_and_ground_state": ["The learned potential PET-OMat, first guess at the structure, which DFT may not use (13 atoms): 12 s on 4 vCPUs (AMD EPYC).", "r²SCAN single point, 3 runs (13 atoms): from 22 s (240 k-points, light settings) to 26 s (80 k-points, spin-polarised) on 4 vCPUs (AMD EPYC), summing to 70 s.", "r²SCAN single point, 9 runs: from 11 s (13 atoms, 240 k-points, spin-polarised, light settings) to 36 s (26 atoms, 135 k-points, spin-polarised, light settings) on 16 vCPUs (AMD EPYC), summing to 2.7 min.", "r²SCAN relaxation (13 atoms, 240 k-points, 6 steps): 16 s on 16 vCPUs (AMD EPYC).", "r²SCAN single point with band energies (13 atoms, 375 k-points, bands at 438 k-points): 17 s on 16 vCPUs (AMD EPYC).", "Together these used 57 vCPU-minutes."]}}